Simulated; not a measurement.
{"formula": "BaSnV2O8", "space_group": "C2/m", "property": "electric field gradients and quadrupole couplings", "method": {"name": "r²SCAN", "program": "dft", "known_error": "In our tests on 74 crystals, 83 quadrupole couplings of various elements lay typically 10% from the measured ones, and within 25% four times in five, though small ones can be far off."}, "notes": ["The gradients are for atoms at rest. Vzz is the tensor's principal value of largest size. A coupling is the size of eQVzz/h, for the isotope's tabulated quadrupole moment Q (Stone, IAEA, INDC(NDS)-0833, 2021). A site's number counts its element's sites in the structure's order.", "Spin–orbit coupling is left out, which can move the gradients at and beside Sn. In our tests it moved some heavy elements' by next to nothing, and Bi's in Bi₂Se₃ by over half.", "The remaining notes are on the crystal's structure and ground state.", "In our tests on thirteen oxides of pentavalent V, the gap in r²SCAN was from 13% narrower than the measured one to 30% wider, and more often wider."], "caution": "Some of these results are doubtful; see the notes after them.", "values": {"sites": {"Ba": {"Vzz_1e21_V_per_m2": -16.0, "asymmetry": 0.16, "isotope": "137Ba", "quadrupole_coupling_size_MHz": 91.0, "highest_NQR_line_MHz": 45.7}, "Sn": {"Vzz_1e21_V_per_m2": -2.04, "asymmetry": 0.94}, "V": {"Vzz_1e21_V_per_m2": 1.58, "asymmetry": 0.68, "Vzz_axis": "along a", "isotope": "51V", "quadrupole_coupling_size_MHz": 1.99, "highest_NQR_line_MHz": 0.405}, "O1": {"Vzz_1e21_V_per_m2": 5.24, "asymmetry": 0.05, "isotope": "17O", "quadrupole_coupling_size_MHz": 3.24, "highest_NQR_line_MHz": 0.972}, "O2": {"Vzz_1e21_V_per_m2": -0.51, "asymmetry": 0.9, "isotope": "17O", "quadrupole_coupling_size_MHz": 0.314, "highest_NQR_line_MHz": 0.084}, "O3": {"Vzz_1e21_V_per_m2": 5.82, "asymmetry": 0.25, "isotope": "17O", "quadrupole_coupling_size_MHz": 3.6, "highest_NQR_line_MHz": 1.07}}}, "structure": {"cell": {"a": 8.68, "b": 5.67, "c": 7.754, "beta": 93.83}, "sites": [["Ba", "2a", 0, 0, 0], ["Sn", "2c", 0, 0, 0.5], ["V", "4i", 0.3736, 0, 0.7109], ["O", "4i", 0.2324, 0, 0.55], ["O", "4i", 0.3087, 0, 0.9066], ["O", "8j", 0.0158, 0.2444, 0.3065]], "relaxed_in": "r²SCAN", "starting_structure": "a calculated one, made by putting other elements into a structure from the Materials Project or the Crystallography Open Database and relaxing it with the learned potential PET-OMat"}, "ground_state": {"method": "r²SCAN", "program": "dft", "energy_above_hull_meV_per_atom": 0, "magnetic_order": "none"}, "notes_on_the_results": {"notes": ["By Löwdin's projections, V's d orbitals hold 3.26 electrons, and dxy + dx²−y² − (dxz + dyz)/2 − dz² is +0.03, with z along the axis of Vzz. These counts move charge from anions to cations, so they compare only between sites with like neighbours, and to about 0.03 electron. A positive imbalance makes Vzz more positive, but uneven p orbitals, which aren't counted, often outweigh it.", "Where the asymmetry is near 1, Vzz's sign and axis say little."]}, "run_times": {"this_property": ["r²SCAN single point with electric field gradients (12 atoms, 196 k-points): 20 s on 4 vCPUs (AMD EPYC).", "r²SCAN single point (12 atoms, 196 k-points): 28 s on 4 vCPUs (AMD EPYC).", "Together these used 3.2 vCPU-minutes."]}}